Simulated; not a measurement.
{"formula": "URu2Si2", "space_group": "I4/mmm", "property": "a calculation that gave no result", "of": "the optical frequencies, with the atoms that move in each", "method": {"name": "lattice dynamics at Γ, starting from the crystal as relaxed in r²SCANh", "program": "our DFT code", "in_general": "The harmonic frequencies at the zone centre of the primitive cell are calculated in the ground state's own method and magnetic order, for a metal or an insulator. They leave out the longitudinal shift, anharmonicity and the rest of the zone, so they can't show that a crystal is stable. Against 15 or more crystals' measurements, r²SCAN's and HSE06's highest frequency was typically 2 or 3% off, more if soft. Our DFT code gives the force constants, or VASP the forces on displaced atoms, from which our own scripts take them. The scripts impose the crystal's symmetry and the acoustic sum rule, and find the modes."}, "notes": ["Its times may leave out other runs that it had begun."], "structure": {"cell": {"a": 4.164, "c": 9.543}, "sites": [["U", "2a", 0, 0, 0], ["Ru", "4d", 0, 0.5, 0.25], ["Si", "4e", 0, 0, 0.3679]], "relaxed_in": "r²SCANh", "starting_structure": "a measured one from the Crystallography Open Database"}, "notes_on_the_results": {"notes": ["It was stopped before it finished."]}, "run_times": {"this_calculation": ["Our DFT code, r²SCANh finite-difference Γ-point phonons with their ground state, unfinished (5 atoms, 1,176 k-points, spin-polarised): 10 h on 32 vCPUs (AMD EPYC)."]}}